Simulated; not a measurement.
{"formula": "MoF3", "space_group": "Pm-3m", "property": "effective masses", "method": {"name": "r²SCAN+U without spin–orbit coupling or phonons, as the bare bands' conductivity masses, averaged over each edge's carriers at 300 K", "program": "The DFT code and BoltzTraP2 26.3.1"}, "notes": ["The distance to the next band is the least at one k-point, among the states within 0.1 eV of the edge.", "The moments are held in their order, which a real crystal may have lost at 300 K. Another order, even of nearly the same energy, can halve or double a heavy mass.", "These masses can depend strongly on the U, and with the same U two codes differed by a quarter in one of our tests. Real carriers in such a crystal may hop as small polarons, which are left out.", "The remaining notes are on the crystal's structure and ground state.", "A real form can lie above another if it is made at high pressure or temperature. DFT can also misrank two forms, as r²SCAN puts rutile above anatase, and hcp Co above bcc.", "The gap in r²SCAN+U may be too narrow, but a U on Mo or W can also open a gap in a crystal that is really a metal.", "r²SCAN+U can choose the wrong magnetic order, or give one to a crystal that really has none."], "caution": "Some of these results are doubtful; see the notes after them.", "structure": {"cell": {"a": 4.11}, "sites": [["Mo", "1a", 0, 0, 0], ["F", "3d", 0.5, 0, 0]], "relaxed_in": "r²SCAN+U (U = 2.7 eV on Mo)", "starting_structure": "a calculated one from the Materials Project"}, "values": {"electron_mass_mₑ": 0.83, "electron_density_of_states_mass_mₑ": 4.3, "effective_density_of_conduction_states_at_300_K_per_cm3": 2.3e+20, "distance_to_the_next_conduction_band_of_its_spin_eV": 0.0, "hole_mass_mₑ": 6.6, "hole_density_of_states_mass_mₑ": 26, "effective_density_of_valence_states_at_300_K_per_cm3": 3.2e+21, "distance_to_the_next_valence_band_of_its_spin_eV": 0.0}, "ground_state": {"method": "r²SCAN+U", "program": "dft", "energy_above_hull_meV_per_atom": 28, "magnetic_order": "antiferromagnetic"}, "notes_on_the_results": {"notes": ["Two bands of one spin meet at the conduction bottom.", "Two bands of one spin meet at the valence top.", "The magnetic cell is twice as large as the crystal's primitive cell. That folds the bands, so the next band can be the same one, brought from another wavevector.", "The remaining notes are on the crystal's structure and ground state.", "The crystal lies 28 meV per atom above another structure of this formula, a measured one (COD 4124659) in space group R-3c."], "on_the_method": {"known_error": "We have no test on magnets or on bands as narrow as its holes', whose masses depend strongly on the functional and the U, and whose real carriers often hop as small polarons."}}, "run_times": {"this_property": ["r²SCAN+U single point with band energies, 3 runs (8 atoms, 7×7×7 k-mesh, spin-polarised): from 5 s (bands at 2 k-points) to 10 s (bands at 67 k-points) on 4 vCPUs (AMD EPYC), summing to 21 s.", "r²SCAN+U single point with band energies, 4 runs (8 atoms, 7×7×7 k-mesh, spin-polarised): from 8 s (bands at 120 k-points) to 10 s (bands at 320 k-points) on 16 vCPUs (AMD EPYC), summing to 37 s.", "BoltzTraP2, band interpolation and Boltzmann transport (8 atoms, 10 bands, 417 irreducible k-points): 19 s on 4 vCPUs (AMD EPYC).", "Together these used 13 vCPU-minutes."]}}